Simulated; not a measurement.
{"formula": "Ti4TaRu", "space_group": "C2/m", "property": "Bader charges", "method": {"name": "r²SCAN, with Bader's analysis of the density", "program": "our DFT code", "known_error": "In our tests on over 100 crystals, our DFT code's and VASP's mean charges of an element differed by 0.01 e in the median, and by about 0.3 e at most, in perchlorates, where our DFT code's match a calculation with all the electrons."}, "notes": ["Sites are numbered by element in the order of the structure's list, and are given only where an element's atoms differ by 0.05 e or more.", "A Bader charge is not an oxidation state: in a salt it's usually smaller, and in an alloy it also counts how the atoms share the space.", "Our own script averages the atoms' charges, and gives any maximum of the density on a bond between two like atoms of a non-metal or metalloid to those atoms.", "Electrons between the atoms, as in an electride, count as an atom's unless the density has a maximum there.", "The values leave out spin–orbit coupling."], "caution": "The crystal's structure or ground state is in some doubt; see the notes after the results.", "structure": {"cell": {"a": 9.523, "b": 4.512, "c": 5.517, "beta": 124.41}, "sites": [["Ti", "4i", 0.3078, 0, 0.6636], ["Ti", "4i", 0.3448, 0, 0.1859], ["Ta", "2a", 0, 0, 0], ["Ru", "2c", 0, 0, 0.5]], "relaxed_in": "r²SCAN", "starting_structure": "a calculated one from the Alexandria database"}, "values": {"mean_charges_e": {"Ti": 0.86, "Ta": -0.95, "Ru": -2.48}, "charges_of_unlike_sites_e": {"Ti1": 0.74, "Ti2": 0.98}, "mean_basin_volumes_Å3": {"Ti": 12.2, "Ta": 23.6, "Ru": 25.5}}, "ground_state": {"method": "r²SCAN", "program": "our DFT code", "energy_above_hull_meV_per_atom": 32, "magnetic_order": "antiferromagnetic", "kind_of_order_is_decided_in_this_method": false}, "notes_on_the_results": {"notes": ["The remaining notes are on the crystal's structure and ground state.", "The magnetic order is undecided, since the lowest states are too close to rank with confidence. DFT often gives a metal weak moments that the real one lacks, so this one's may not be real."]}, "run_times": {"this_property": ["Our DFT code, r²SCAN single point with Bader charges (6 atoms, 972 k-points, spin-polarised): 1.8 min on 16 vCPUs (AMD EPYC)."]}}